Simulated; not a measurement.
{"material": "amorphous Ga₀.₇In₀.₃O₁.₀₉N₀.₂₇ on GaN", "family": "amorphous insulators on GaN and silicon carbide", "design": {"channel": "GaN", "host": "Ga", "guest": "In", "share": 0.3, "nitrogen": 0.2}, "what": "one cell of amorphous Ga₀.₇In₀.₃O₁.₀₉N₀.₂₇", "formula": "Ga37In16N15O57", "method": "Quenched from the melt with the learned potential PET-MAD, which also gave the vibrations, and relaxed with its cell in r²SCAN (our DFT code). The gap with vibrations is from one snapshot, so its difference from the gap at rest is noisy. A gap is at Γ. It passes over one filled level for every 20 anions, and up to as many empty ones that are spread over fewer than ten atoms. The optical permittivity is from r²SCAN in VASP.", "check_against_measurements": {"summary": "Barriers for holes were compared with 18 photoemission values from three groups, mostly of simple oxides on GaN. A change of insulator within one group's values was 0.63 eV off, against 1.03 eV for predicting no change, but among the metal oxides alone it was hardly better than predicting no change. Barriers for electrons failed the same check (1.6 eV off, no better than no change), and oxynitrides, the interface's own dipole and the other properties are unchecked.", "properties": {"barrier for holes": {"bar": "missed, with an error in a change of 0.63 eV, where 0.5 was allowed and predicting no change gives 1.03", "least_change_taken_as_resolved": "0.65 eV"}}, "failed": {"barrier for electrons": "an error in a change of 1.63 eV, against a bar of 0.50 and 1.60 for predicting no change"}}, "known_limit": "Against 12 measured cases on GaN and SiC, ten of this method's conduction edges were within about 0.8 eV, as often high as low. MgO's was about 3 eV too low, and that of an oxide of Al and Ti 1.5 eV too high. So a change in the barrier for electrons between insulators was no better than predicting none.", "caveats": ["By our own rule, a cell is partly crystallised if its cations' strongest Bragg peak is over half a perfect crystal's. Glassy ones have 0.15 to 0.4 of it, and some lie between.", "The hybrid's gaps of these glasses can miss those of real films by about 2 eV either way. Silica's is 9.9 eV against a measured 8.9 (Afanas'ev and Stesmans, 2000), and MgO's barriers on GaN are 2.3 eV for holes and 0.1 for electrons, against a measured 1.2 and 2.8 (Supardan and colleagues, 2019)."], "quench_ps": 14.4, "partly_crystallised": false, "density_g_cm3": 5.869, "optical_permittivity_zz": 4.59, "gap_ev": {"r2scan": 1.418, "hse06": 2.325, "dielectric_dependent_pbe0": 2.773, "dielectric_dependent_pbe0_with_vibrations": 2.626}, "cations": {"Ga": {"anions_around": 4.405, "median_bond_angstrom": 1.91}, "In": {"anions_around": 5.0, "median_bond_angstrom": 2.172}}, "largest_force_left_ev_angstrom": 0.046, "structure_from_learned_potential": {"lattice_angstrom": [[11.68, 0.0, 0.0], [0.0, 11.68, 0.0], [0.0, 0.0, 11.68]], "sites_fractional": [["In", 0.8482, 0.8538, 0.1852], ["O", 0.5106, 0.8735, 0.007], ["In", 0.0728, 0.0596, 0.2889], ["O", 0.4752, 0.4993, 0.3544], ["Ga", 0.3903, 0.115, 0.5676], ["O", 0.1558, 0.8905, 0.2986], ["O", 0.5865, 0.3527, 0.5404], ["Ga", 0.642, 0.2563, 0.8514], ["Ga", 0.9047, 0.602, 0.1704], ["O", 0.3135, 0.8779, 0.1088], ["O", 0.6938, 0.046, 0.3111], ["O", 0.0075, 0.0197, 0.4595], ["In", 0.3553, 0.5429, 0.5253], ["Ga", 0.7116, 0.0433, 0.689], ["O", 0.6929, 0.7713, 0.8757], ["Ga", 0.5383, 0.2657, 0.1394], ["O", 0.6697, 0.8566, 0.1935], ["In", 0.8684, 0.8392, 0.5791], ["O", 0.4468, 0.1943, 0.6915], ["Ga", 0.6138, 0.9776, 0.4371], ["O", 0.8718, 0.4871, 0.4022], ["O", 0.4542, 0.1513, 0.4281], ["O", 0.7509, 0.9751, 0.0287], ["Ga", 0.1486, 0.5679, 0.1173], ["N", 0.7267, 0.1994, 0.7247], ["O", 0.6321, 0.0827, 0.5533], ["Ga", 0.5729, 0.4484, 0.6702], ["In", 0.751, 0.2198, 0.3014], ["N", 0.8184, 0.2309, 0.4679], ["O", 0.5674, 0.4219, 0.0911], ["O", 0.8878, 0.7215, 0.0599], ["Ga", 0.6451, 0.9091, 0.9313], ["Ga", 0.0947, 0.4784, 0.6448], ["O", 0.5424, 0.1518, 0.9123], ["O", 0.8261, 0.4117, 0.6456], ["O", 0.8504, 0.5905, 0.8591], ["Ga", 0.9124, 0.357, 0.5191], ["Ga", 0.2247, 0.0625, 0.8758], ["O", 0.2916, 0.514, 0.1621], ["N", 0.0329, 0.5004, 0.2211], ["Ga", 0.6394, 0.6989, 0.5415], ["O", 0.0399, 0.242, 0.3281], ["In", 0.1459, 0.3516, 0.9263], ["In", 0.1413, 0.9779, 0.574], ["N", 0.1811, 0.9621, 0.7525], ["O", 0.0377, 0.8212, 0.6356], ["Ga", 0.8198, 0.5681, 0.6775], ["N", 0.8074, 0.6773, 0.5542], ["Ga", 0.9147, 0.1194, 0.5408], ["O", 0.8546, 0.0026, 0.6377], ["Ga", 0.1483, 0.8776, 0.1176], ["O", 0.9815, 0.2246, 0.6348], ["Ga", 0.2706, 0.6284, 0.8176], ["Ga", 0.8144, 0.2402, 0.0341], ["O", 0.0432, 0.4073, 0.7898], ["O", 0.549, 0.5934, 0.9512], ["O", 0.3828, 0.7459, 0.7782], ["O", 0.4895, 0.065, 0.1517], ["O", 0.2635, 0.0904, 0.0333], ["N", 0.0724, 0.4049, 0.5021], ["O", 0.6817, 0.1804, 0.1136], ["Ga", 0.8241, 0.6409, 0.4013], ["Ga", 0.0184, 0.3357, 0.2019], ["O", 0.2348, 0.1287, 0.5416], ["O", 0.6163, 0.9665, 0.786], ["O", 0.081, 0.6602, 0.4391], ["Ga", 0.0802, 0.8483, 0.8149], ["In", 0.55, 0.6824, 0.7994], ["O", 0.6854, 0.8572, 0.5116], ["N", 0.7679, 0.3422, 0.9208], ["O", 0.4808, 0.6939, 0.5387], ["In", 0.3739, 0.3286, 0.7774], ["In", 0.1906, 0.2647, 0.4312], ["O", 0.3243, 0.6499, 0.979], ["Ga", 0.0746, 0.7565, 0.3117], ["Ga", 0.3983, 0.9982, 0.0321], ["Ga", 0.1469, 0.7138, 0.5797], ["N", 0.9896, 0.9644, 0.1549], ["O", 0.9225, 0.169, 0.9355], ["O", 0.4178, 0.4678, 0.6697], ["O", 0.6612, 0.6557, 0.3578], ["In", 0.382, 0.0315, 0.3025], ["O", 0.2937, 0.4571, 0.8792], ["N", 0.2594, 0.8339, 0.5578], ["Ga", 0.0138, 0.5689, 0.8476], ["Ga", 0.3817, 0.7951, 0.4624], ["O", 0.3075, 0.6652, 0.3887], ["Ga", 0.6477, 0.0204, 0.1568], ["Ga", 0.689, 0.2376, 0.5703], ["O", 0.4721, 0.6883, 0.1884], ["N", 0.9111, 0.7202, 0.2917], ["O", 0.2329, 0.2227, 0.8381], ["In", 0.4114, 0.4842, 0.0195], ["O", 0.1178, 0.9274, 0.9627], ["N", 0.4821, 0.89, 0.3695], ["N", 0.2427, 0.1418, 0.2809], ["O", 0.1296, 0.2926, 0.0936], ["N", 0.6481, 0.5897, 0.6808], ["O", 0.3885, 0.296, 0.0918], ["O", 0.4299, 0.9816, 0.6475], ["O", 0.8743, 0.2769, 0.1743], ["Ga", 0.4076, 0.7581, 0.0546], ["Ga", 0.2623, 0.2111, 0.1356], ["Ga", 0.482, 0.3205, 0.4127], ["O", 0.5501, 0.3799, 0.8159], ["Ga", 0.3236, 0.8796, 0.708], ["N", 0.2188, 0.5856, 0.6538], ["O", 0.0748, 0.5129, 0.9876], ["O", 0.3736, 0.9922, 0.8715], ["O", 0.1214, 0.6957, 0.8489], ["N", 0.5924, 0.3076, 0.2925], ["O", 0.3353, 0.366, 0.4594], ["O", 0.7646, 0.5333, 0.1473], ["Ga", 0.0344, 0.5135, 0.3866], ["Ga", 0.3748, 0.5877, 0.2724], ["O", 0.9221, 0.8644, 0.8545], ["In", 0.887, 0.2848, 0.777], ["Ga", 0.4851, 0.0673, 0.7874], ["In", 0.6303, 0.4875, 0.2604], ["Ga", 0.5718, 0.775, 0.2827], ["Ga", 0.8411, 0.7404, 0.9125], ["In", 0.6968, 0.4959, 0.9785], ["In", 0.9458, 0.0015, 0.9822], ["O", 0.9837, 0.589, 0.686], ["O", 0.1264, 0.719, 0.1594]]}, "structure_after_r2scan": {"lattice_angstrom": [[11.652, -0.219, 0.055], [-0.219, 11.458, 0.151], [0.055, 0.151, 11.746]], "sites_fractional": [["In", 0.8511, 0.8527, 0.1765], ["O", 0.5074, 0.8837, 0.0143], ["In", 0.0703, 0.0577, 0.2909], ["O", 0.4795, 0.4897, 0.3483], ["Ga", 0.3852, 0.1121, 0.5651], ["O", 0.1477, 0.9004, 0.354], ["O", 0.5876, 0.354, 0.5474], ["Ga", 0.6361, 0.2454, 0.8608], ["Ga", 0.9164, 0.6039, 0.1645], ["O", 0.31, 0.8996, 0.118], ["O", 0.6969, 0.0478, 0.3143], ["O", 0.983, 0.0112, 0.4637], ["In", 0.351, 0.5365, 0.5337], ["Ga", 0.7066, 0.0324, 0.6908], ["O", 0.6912, 0.7632, 0.8989], ["Ga", 0.5428, 0.2632, 0.1525], ["O", 0.6721, 0.8606, 0.1917], ["In", 0.8721, 0.8555, 0.5481], ["O", 0.4348, 0.1861, 0.695], ["Ga", 0.6058, 0.9829, 0.4387], ["O", 0.8727, 0.4847, 0.3986], ["O", 0.455, 0.1471, 0.4264], ["O", 0.7598, 0.9797, 0.0257], ["Ga", 0.1658, 0.5869, 0.1033], ["N", 0.7187, 0.1904, 0.734], ["O", 0.6272, 0.0807, 0.5592], ["Ga", 0.5777, 0.4484, 0.6771], ["In", 0.7613, 0.2239, 0.3104], ["N", 0.8175, 0.2297, 0.4788], ["O", 0.5722, 0.4239, 0.0983], ["O", 0.9034, 0.728, 0.0529], ["Ga", 0.646, 0.9077, 0.9387], ["Ga", 0.0934, 0.4599, 0.6455], ["O", 0.5357, 0.1243, 0.9155], ["O", 0.8228, 0.4154, 0.6459], ["O", 0.8568, 0.5982, 0.8479], ["Ga", 0.9079, 0.3627, 0.5194], ["Ga", 0.2236, 0.0611, 0.8629], ["O", 0.2901, 0.5065, 0.1684], ["N", 0.0431, 0.5074, 0.2164], ["Ga", 0.6437, 0.7, 0.5444], ["O", 0.0391, 0.239, 0.326], ["In", 0.1384, 0.3504, 0.9272], ["In", 0.145, 0.9562, 0.5462], ["N", 0.1805, 0.967, 0.7333], ["O", 0.0295, 0.8174, 0.6289], ["Ga", 0.8252, 0.5763, 0.6725], ["N", 0.8104, 0.6826, 0.5446], ["Ga", 0.9149, 0.1212, 0.5546], ["O", 0.8503, 0.9981, 0.6482], ["Ga", 0.1488, 0.8882, 0.0963], ["O", 0.9808, 0.2289, 0.6459], ["Ga", 0.2678, 0.6219, 0.8189], ["Ga", 0.8173, 0.2498, 0.0372], ["O", 0.035, 0.4071, 0.7944], ["O", 0.5378, 0.5854, 0.9465], ["O", 0.3819, 0.7398, 0.7838], ["O", 0.4937, 0.0758, 0.1571], ["O", 0.2775, 0.1049, 0.0167], ["N", 0.0726, 0.4003, 0.4974], ["O", 0.6845, 0.1828, 0.1112], ["Ga", 0.825, 0.6397, 0.3957], ["Ga", 0.0256, 0.341, 0.2004], ["O", 0.2311, 0.1194, 0.5293], ["O", 0.6092, 0.9463, 0.7868], ["O", 0.0791, 0.6581, 0.4395], ["Ga", 0.0723, 0.8555, 0.7933], ["In", 0.5503, 0.6862, 0.7999], ["O", 0.6838, 0.8615, 0.5082], ["N", 0.7617, 0.3437, 0.9205], ["O", 0.4857, 0.6863, 0.5374], ["In", 0.3687, 0.3277, 0.7778], ["In", 0.1911, 0.2635, 0.4263], ["O", 0.3006, 0.6602, 0.9989], ["Ga", 0.077, 0.7629, 0.3152], ["Ga", 0.4153, 0.0246, 0.0174], ["Ga", 0.1316, 0.6953, 0.589], ["N", 0.0037, 0.9649, 0.1492], ["O", 0.9303, 0.1848, 0.9415], ["O", 0.4238, 0.4707, 0.6768], ["O", 0.6643, 0.6557, 0.3494], ["In", 0.3754, 0.0243, 0.2975], ["O", 0.2947, 0.4602, 0.8863], ["N", 0.2586, 0.812, 0.5652], ["Ga", 0.0161, 0.5717, 0.8408], ["Ga", 0.3816, 0.7862, 0.4678], ["O", 0.3098, 0.6531, 0.3924], ["Ga", 0.6506, 0.0247, 0.1616], ["Ga", 0.6864, 0.2369, 0.5788], ["O", 0.4663, 0.6946, 0.1909], ["N", 0.9155, 0.7224, 0.2859], ["O", 0.2207, 0.2269, 0.8288], ["In", 0.4095, 0.4787, 0.0298], ["O", 0.1191, 0.9427, 0.9477], ["N", 0.4796, 0.8881, 0.3698], ["N", 0.2424, 0.1404, 0.2772], ["O", 0.1309, 0.29, 0.0934], ["N", 0.6542, 0.5955, 0.6872], ["O", 0.3952, 0.297, 0.0984], ["O", 0.4282, 0.9723, 0.6392], ["O", 0.8774, 0.2848, 0.1758], ["Ga", 0.3934, 0.7726, 0.0673], ["Ga", 0.2627, 0.2091, 0.1317], ["Ga", 0.4874, 0.3219, 0.4163], ["O", 0.546, 0.3669, 0.8195], ["Ga", 0.3155, 0.872, 0.708], ["N", 0.218, 0.5697, 0.6606], ["O", 0.0777, 0.5207, 0.984], ["O", 0.3645, 0.9797, 0.8654], ["O", 0.1217, 0.7031, 0.835], ["N", 0.6031, 0.306, 0.2998], ["O", 0.339, 0.3586, 0.4713], ["O", 0.7721, 0.5385, 0.1385], ["Ga", 0.0389, 0.5133, 0.381], ["Ga", 0.3766, 0.5799, 0.276], ["O", 0.9225, 0.8748, 0.8513], ["In", 0.8789, 0.2862, 0.7803], ["Ga", 0.4809, 0.051, 0.7776], ["In", 0.6385, 0.489, 0.2579], ["Ga", 0.5714, 0.7763, 0.2847], ["Ga", 0.8449, 0.7439, 0.9103], ["In", 0.6919, 0.4987, 0.9766], ["In", 0.9493, 0.0104, 0.9768], ["O", 0.9922, 0.5858, 0.6723], ["O", 0.136, 0.7354, 0.1651]]}, "run_times": ["r²SCAN and HSE06 on the channel's crystal in our DFT code (4 atoms): 11 s on 16 vCPUs (Intel Xeon).", "melt, quench and vibrations of the glass with PET-MAD, 6 runs (125 atoms): 2,183 to 3,270 s each on 4 vCPUs (AMD EPYC).", "r²SCAN relaxation of the glass in our DFT code, 5 runs (125 atoms): 107 to 531 s each on 16 vCPUs (AMD EPYC, Intel Xeon).", "levels of the glass in our DFT code, once with HSE06 and twice with dielectric-dependent PBE0, 5 runs (125 atoms): 410 to 652 s each on 16 vCPUs (AMD EPYC).", "r²SCAN relaxation of the glass in our DFT code, with no result: 263 s on 16 vCPUs (AMD EPYC).", "melt and quench of the insulator on the channel with PET-MAD, 10 runs (311 atoms): 1,279 to 1,990 s each on 16 vCPUs (AMD EPYC).", "r²SCAN relaxation of the stack in our DFT code, 10 runs (401 atoms): 484 to 831 s each on 16 vCPUs (AMD EPYC, Intel Xeon)."]}